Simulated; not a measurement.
{"formula": "NiHI3", "space_group": "P-1", "property": "relaxed structure and formation energy", "method": {"name": "r²SCAN+U+rVV10 (U = 2.4 eV on Ni)", "program": "our DFT code", "known_error": "On molecular and organic crystals with hydrogen in our tests, none with a Hubbard U, it put 14 formation energies 0.1 eV per atom below their measured enthalpies, and made volumes 5% too small, on average. Its competing phases and elements may have used any of our builds. Put on one zero, their energies agreed within 0.13 meV per atom in nine of ten, but about one magnetic run in fifty ended in another state."}, "notes": ["A learned potential took the relaxation's first steps, and DFT finished it. No distortion of lower symmetry was looked for, except any that an order of spins or orbitals brings, so the crystal may be unstable against one.", "The values with spin–orbit coupling rest on a further run, with no atom moved and the spins started along c. All the others leave it out. In our tests on six compounds, our DFT code and VASP differed by 0.01 eV per atom on average in the coupling's effect on the formation energy.", "The hull is built from a list of measured and predicted phases of these elements, in the same method. Most of those were relaxed by a learned potential and then loosely by DFT, which in a few left the potential's cell as it was.", "The energies of the metals with a U, and of O₂, F₂ and Cl₂, each have a shift that is fitted to measured formation enthalpies.", "The formation energy leaves out zero-point energy, which matters with so much hydrogen.", "A label such as I1 counts that element's sites, in the structure's order.", "The formation energy is relative to Ni's fitted energy, H₂ molecules and solid I₂.", "Our list of phases has no other structure of this formula, so none was compared.", "Its gap is called direct or indirect in the zone of the magnetic cell, which is twice as large as the crystal's primitive cell and folds its bands.", "In our tests on five chlorides and bromides, the gap in r²SCAN with a U was up to 1.5 eV too narrow.", "With spin–orbit coupling a gap in r²SCAN+U+rVV10 is usually too narrow, so it needn't be nearer the real one than the gap without.", "r²SCAN+U+rVV10 can choose the wrong magnetic order, or give one to a crystal that really has none."], "caution": "Some of these results are doubtful; see the notes after them.", "structure": {"cell": {"a": 4.003, "b": 7.163, "c": 10.063, "alpha": 97.3, "beta": 99.6, "gamma": 89.83}, "sites": [["Ni", "2i", 0.173, 0.0428, 0.3325], ["H", "2i", 0.2397, 0.2347, 0.0358], ["I", "2i", 0.0896, 0.3405, 0.1711], ["I", "2i", 0.2575, 0.7716, 0.5096], ["I", "2i", 0.3855, 0.1439, 0.8166]], "relaxed_in": "r²SCAN+U+rVV10 (U = 2.4 eV on Ni)", "before_relaxation": {"source": "a calculated one from the Alexandria database", "space_group": "P-1", "cell": {"a": 4.038, "b": 7.687, "c": 10.22, "alpha": 91.42, "beta": 97.44, "gamma": 90.3}, "sites": [["Ni", "2i", 0.1897, 0.0263, 0.3312], ["H", "2i", 0.245, 0.2062, 0.0077], ["I", "2i", 0.1106, 0.2898, 0.1478], ["I", "2i", 0.2622, 0.8001, 0.535], ["I", "2i", 0.3505, 0.1574, 0.7908]]}}, "values": {"formation_energy_eV_per_atom": -0.128, "energy_above_hull_meV_per_atom": 41, "band_gap_eV": 1.65, "gap_is_direct": false, "least_direct_gap_eV": 1.75, "density_g_per_cm3": 5.18, "volume_Å3_per_atom": 28.22, "magnetic_order": "antiferromagnetic", "kind_of_order_is_decided_in_this_method": true, "net_moment_μB_per_formula_unit": 0.0, "formation_energy_with_spin_orbit_eV_per_atom": -0.115, "band_gap_with_spin_orbit_eV": 1.5, "dimensions_of_bonding": 1, "is_polar": false, "nearest_neighbours_Å": {"H–I": 1.67, "Ni–I": 2.73}, "neighbours": {"Ni": "6 I at 2.73 to 2.83 Å [NiI₆ octahedron, angles 86 to 94°]", "H": "1 I at 1.67 Å, facing 1 I at 2.39 Å (I–H···I 166°)", "I1": "1 H at 1.67 Å and 1 Ni at 2.83 Å", "I2": "3 Ni (1 at 2.76, 1 at 2.78 and 1 at 2.79 Å)", "I3": "1 H at 2.39 Å (bonded to another atom) and 2 Ni at 2.73 and 2.74 Å (Ni–I–Ni 94°)"}, "shortest_distances_of_other_pairs_Å": {"Ni–Ni": 3.97}, "lowest_mixture_of_other_formulas": [{"formula": "NiI2", "space_group": "R-3m", "share_of_atoms": 0.6, "formation_energy_eV_per_atom": -0.283, "structure_is_from": "the Materials Project"}, {"formula": "H2", "share_of_atoms": 0.2}, {"formula": "I2", "share_of_atoms": 0.2}], "energy_above_that_mixture_meV_per_atom": 41}, "notes_on_the_results": {"notes": ["The crystal's relaxation moved far from the starting structure.", "Through its 6 I, Ni shares edges with 4 Ni.", "The strongest bonds, judged by their lengths, form chains, and the shortest contact between those is H–I at 2.39 Å.", "Occupations of the d shells' natural orbitals, out of 1 for each spin, with U = 2.4 eV on Ni: Ni, majority 1.00 × 5 and minority 1.00, 0.99 × 2, 0.27, 0.23.", "Its band edges weren't searched for again with spin–orbit coupling, so its gap with that may be too wide."]}, "run_times": {"relaxation_and_ground_state": ["The learned potential PET-OMat, first guess at the structure, which DFT may not use (10 atoms): 13 s on 4 vCPUs (AMD EPYC).", "Our DFT code, r²SCAN+U+rVV10 single point, 21 runs (spin-polarised): from 6 s (20 atoms, 10 k-points, light settings) to 20 s (20 atoms, 32 k-points, light settings) on 16 vCPUs, summing to 4.0 min.", "Our DFT code, r²SCAN+U+rVV10 single point, 8 runs (10 atoms, light settings): from 16 s (20 k-points) to 33 s (20 k-points, spin-polarised) on 4 vCPUs (Intel Xeon), summing to 3.3 min.", "Our DFT code, r²SCAN+U+rVV10 relaxation, 4 runs (spin-polarised): from 14 s (10 atoms, 36 k-points, 4 steps) to 74 s (20 atoms, 72 k-points, 4 steps) on 16 vCPUs (Intel Xeon), summing to 2.4 min.", "Our DFT code, r²SCAN+U+rVV10 single point with band energies, 4 runs (20 atoms, spin-polarised): from 36 s (16 k-points, bands at 12 k-points) to 91 s (72 k-points, bands at 78 k-points) on 16 vCPUs (Intel Xeon), summing to 3.6 min.", "Our DFT code, r²SCAN+U+rVV10+SOC single point with band energies (20 atoms, 16 k-points, bands at 12 k-points): 61 s on 16 vCPUs (Intel Xeon).", "Together these used 3.2 vCPU-hours."]}}